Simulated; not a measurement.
{"formula": "TbGa", "space_group": "Cmcm", "property": "surface energy and work function", "of": {"face": "(1 1 0)", "termination": "Tb, with Ga at 1.16 Å beneath it as cut"}, "method": {"name": "r²SCAN on a slab", "program": "our DFT code", "known_error": "In our r²SCAN tests on four faces of Fe and Ni, work functions were 0.25 to 1.0 eV too low, and Fe's mean surface energy matched measurement; other magnets' are untested."}, "notes": ["The slab was started in the crystal's magnetic order, and no other was tried at the face.", "The surface stress is rough: in our test on one face of a metal, it went from 0.8 to 1.9 N/m with the mesh and the thickness.", "The cut breaks 25.2 Tb–Ga (3.06 to 3.18 Å) and 16.8 Tb–Tb (3.65 to 3.83 Å) bonds per nm², for the two new faces together.", "The slab is bare and stoichiometric. A learned potential (PET-OMat) chose its cut and starting positions, from which r²SCAN relaxed it. A reconstruction may have been missed, and no other thickness was tried.", "The remaining notes are on the crystal's structure and ground state.", "Tb is calculated as trivalent, with its 4f electrons held in the core, so their moment and levels are left out. Its PAW file is pslibrary's, regenerated with an added f projector that was set by agreement with VASP."], "caution": "The crystal's structure or ground state is in some doubt; see the notes after the results.", "values": {"surface_energy_J_per_m2": 1.54, "work_function_eV": 2.32, "tensile_surface_stress_averaged_over_directions_N_per_m": 0.1, "outer_atoms_move_out_from_slab_middle_A": {"Tb": -0.33}}, "structure": {"cell": {"a": 4.334, "b": 10.894, "c": 4.069}, "sites": [["Tb", "4c", 0, 0.1392, 0.25], ["Ga", "4c", 0, 0.4261, 0.25]], "relaxed_in": "r²SCAN", "starting_structure": "a measured one from the Crystallography Open Database", "slab": {"atoms": 12, "thickness_A": 12.1, "surface_cell": {"a": 4.07, "b": 5.86, "gamma": 90.0}}}, "ground_state": {"method": "r²SCAN", "program": "our DFT code", "energy_above_hull_meV_per_atom": 0, "magnetic_order_without_4f_moments": "ferromagnetic"}, "notes_on_the_results": {"notes": ["The remaining notes are on the crystal's structure and ground state.", "DFT often gives a metal weak moments, outside its 4f shells, that the real one lacks, so this one's may not be real. In the real crystal, ordered 4f spins can induce such weak moments, and set their order."]}, "run_times": {"this_property": ["The learned potential PET-OMat, first guess at the structure, which DFT may not use (4 atoms): 7 s on 4 vCPUs (AMD EPYC).", "The learned potential PET-OMat, screening and relaxations of candidate slabs, 3 runs (at most 96 atoms): from 19 s (1 face) to 47 s (12 faces) on 16 vCPUs, summing to 86 s.", "Our DFT code, r²SCAN relaxation in a fixed cell, 3 runs (12 atoms, spin-polarised, cell with vacuum, 4 steps): from 32 s to 1.8 min (both of those: 81 k-points) on 16 vCPUs, summing to 2.9 min.", "Our DFT code, r²SCAN single point, 6 runs (spin-polarised): from 24 s (4 atoms, 2,704 k-points) to 2.5 min (12 atoms, 140 k-points, cell with vacuum) on 16 vCPUs (Intel Xeon), summing to 7.6 min.", "Together these used 3.2 vCPU-hours.", "These runs were for 3 cuts of its faces together."]}}